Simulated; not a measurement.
{"formula": "Hf5Sn3", "space_group": "P6_3/mcm", "property": "relaxed structure and ground state", "method": {"name": "PBEsol", "program": "dft", "in_general": "The crystal is relaxed with density functional theory in a plane-wave PAW code, using PBEsol, a GGA functional, with spin. DFT starts from a learned potential's guess (PET-MAD or PET-OMat) where that lies near the starting structure, and from the starting structure too where the guess goes far. A few collinear magnetic orders are tried wherever a moment survives, and the relaxation keeps the starting symmetry unless such an order lowers it. All this is at 0 K, for perfectly ordered crystals, without zero-point energy, spin–orbit coupling, a Hubbard U or long-range dispersion forces."}, "structure": {"cell": {"a": 8.347, "c": 5.656}, "sites": [["Hf", "4d", "1/3", "2/3", 0], ["Hf", "6g", 0.2444, 0, 0.25], ["Sn", "6g", 0.6068, 0, 0.25]], "relaxed_in": "PBEsol", "starting_structure": "a measured one from the Crystallography Open Database", "before_relaxation": {"space_group": "P6_3/mcm", "cell": {"a": 8.376, "c": 5.737}, "sites": [["Hf", "4d", "1/3", "2/3", 0], ["Hf", "6g", 0.24, 0, 0.25], ["Sn", "6g", 0.615, 0, 0.25]]}}, "values": {"volume_Å3_per_atom": 21.33, "density_g_per_cm3": 12.15, "formation_energy_eV_per_atom": -0.446, "band_gap_eV": 0.0, "magnetic_order": "none"}, "measured": ["Measured at an unlisted temperature: a = 8.376 Å and c = 5.737 Å (Monatshefte für Chemie 91, 1174, 1960; COD 1523285). The relaxed volume is 2.1% smaller. In the measured cell, the relaxed fractional coordinates put every atom within 0.07 Å of its measured place."], "notes_on_the_results": {"notes": ["Relaxed Hf₅Sn₃: space group P6_3/mcm, 16 atoms in the primitive cell, 21.33 Å³ per atom, 12.15 g/cm³", "Neighbours: Hf1 has 8 Hf (2 at 2.83 and 6 at 3.52 Å) and 6 Sn at 2.93 Å. Hf2 has 5 Sn (2 at 2.87, 1 at 3.02 and 2 at 3.09 Å) and 10 Hf (4 at 3.49, 4 at 3.52 and 2 at 3.53 Å). Sn has 9 Hf at 2.87 to 3.09 Å and 2 Sn at 3.34 Å.", "Formation energy: −0.446 eV per atom, from hcp Hf (space group P6_3/mmc) and white Sn (space group I4_1/amd; PBEsol puts this form 26 meV per atom lower than grey Sn).", "Magnetism: no moments. No lower state came from starting with parallel spins.", "Band gap (PBEsol): none, so it is a metal. The density of states at the Fermi level, averaged over about 0.1 eV, is 0.48 per eV per atom."]}, "run_times": {"this_calculation": ["PBEsol single point, 5 runs (16 atoms): from 15 s (175 k-points, spin-polarised, light settings) to 37 s (324 k-points) on 4 vCPUs, summing to 2.0 min.", "PBEsol relaxation (16 atoms, 175 k-points, 5 steps): 11 s on 16 vCPUs (AMD EPYC).", "PBEsol single point with band energies (16 atoms, 175 k-points, bands at 78 k-points): 15 s on 16 vCPUs (AMD EPYC).", "Together these used 15 vCPU-minutes."]}}